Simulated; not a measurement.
{"formula": "MgCdO2", "space_group": "R-3m", "property": "point defect", "of": {"defect": "interstitial H"}, "method": {"name": "HSE06 supercell at one k-point, with the atoms held where r²SCAN left them after a search in PBEsol, and corrected for its size", "program": "VASP 6.6.1, with our DFT code for the band gap and the permittivities, and pydefect 0.10.1 for the correction", "known_error": "Hydrogen's levels were 0.09 eV from measured ones on average in eight semiconductors."}, "notes": ["Charges from +1 to −1 were calculated, in a supercell of 72 atoms whose images lie 9.5 Å apart. There, at one mean-value k-point, away from Γ, VASP relaxed ten defect structures with PBEsol, and then, with r²SCAN, the best at each charge that the defect held. A relaxation stops, often at its first step in the second functional, once it is predicted to gain under 4 meV more in the first or 8 meV in the second, and that gain is counted. One that runs out of steps may have up to 50 meV left. The size correction (after Kumagai and Oba) uses a static permittivity of 13.5 to 14.9 by axis.", "Only its likeliest places were calculated, so a lower one may have been missed. Only the nearest neighbours are listed, so longer bonds may be left out.", "The remaining notes are on the crystal's structure and ground state.", "The gap of an oxide of Zn, Cd, In or tetravalent Sn in r²SCAN is often half the real one."], "caution": "Some of these results are doubtful; see the notes after them.", "values": {"host_band_gap_eV": 2.93, "stable_charges": [1, 0], "transition_levels": [{"charges": "+1/0", "above_valence_band_eV": 2.92, "below_conduction_band_eV": 0.02, "kind": "shallow donor"}]}, "structure": {"cell": {"a": 3.139, "c": 15.717}, "sites": [["Mg", "3a", 0, 0, 0], ["Cd", "3b", 0, 0, 0.5], ["O", "6c", 0, 0, 0.2604]], "relaxed_in": "r²SCAN", "starting_structure": "a calculated one from the Open Quantum Materials Database"}, "ground_state": {"method": "r²SCAN", "program": "our DFT code", "energy_above_hull_meV_per_atom": 59, "magnetic_order": "none"}, "notes_on_the_results": {"notes": ["VASP then ran HSE06 on two of the defect's structures and on the perfect cell, with the atoms held. Those are the states that were stable in r²SCAN or might become so, and the hybrid hasn't tested any other charge. The valence-band top is the perfect cell's highest level, moved by r²SCAN's step from its k-point to the true top, and the gap of 2.9 eV is HSE06's by our DFT code.", "As the Fermi level rises through the gap, the defect's charge goes from +1 to 0. (+1/0) is shallow: no deeper state of its electron was found, and a hydrogen-like model with a calculated band mass of 0.26 free-electron masses binds it by roughly 0.017 eV. No negative state was found to be stable in the gap.", "Counting from the valence-band top, the study from r²SCAN's energies, in the same gap, has (+1/0) shallow, about 0.017 eV from the conduction-band bottom by a hydrogen-like model.", "At a charge of +1, it has 1 O at 0.96 Å.", "In HSE06 some of the charge is in a band at a charge of 0, so that state is left out.", "These further numbers aren't settled. A state at a charge of 0 isn't counted, since some of the charge is in a band. If it is counted, then by HSE06's own states, at +1 and 0, (+1/0) lies 0.51 eV inside the conduction band. The energy of so spread an electron depends on the cell. At its one k-point, the perfect crystal's lowest empty level lies 0.84 eV above the conduction-band bottom, and the electron gains up to 0.16 eV by exchange with itself.", "A shallow level's depth isn't the hybrid's own, since the model takes its mass and permittivity from the study in r²SCAN. HSE06 often makes so wide a gap too narrow, by a few tenths of an eV or, in the widest, by over 2 eV, so levels may lie further from one edge or both than is given, and one just inside the true gap may be missed."]}, "run_times": {"this_property": ["Our DFT code, r²SCAN single point (4 atoms, 256 k-points): 2 s on 4 vCPUs (Intel Xeon 6975P-C).", "Our DFT code, HSE06 single point with band energies (4 atoms, 256 k-points, bands at 2 k-points): 16 s on 16 vCPUs (AMD EPYC).", "Our DFT code, r²SCAN single point with band energies (4 atoms, 500 k-points, bands at 4 k-points): 9 s on 4 vCPUs (Intel Xeon Platinum 8124M).", "Our DFT code, r²SCAN DFPT Γ-point phonons, permittivity and Born charges with their ground state (4 atoms, 432 k-points, further k-points of its own for the field's response): 20 s on 4 vCPUs (Intel Xeon 6975P-C).", "pydefect, finite-size charge corrections, 11 runs: 2 to 3 s each on 4 vCPUs, summing to 30 s.", "Its runs, timed or not, include those on the perfect crystal, and the semilocal search for the defect's structures."]}}